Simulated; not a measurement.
{"formula": "Zn2FeAl3O8", "space_group": "R-3m", "property": "surface energy and band edges", "of": {"face": "(1 1 -2 0)", "terminations": ["2 O, with 2 Al at 0.13 Å beneath it as cut", "Zn2FeAlO4, with 2 O at 1.31 Å beneath it as cut"]}, "method": {"name": "r²SCAN+U (U = 2.5 eV on Fe) on a slab", "program": "dft"}, "notes": ["The cut breaks 12.6 Al–O (1.91 to 1.94 Å), 4.2 Fe–O (2.01 Å) and 4.2 Zn–O (1.95 Å) bonds per nm², for the two new faces together.", "The slab's two sides differ, so its energy and stress are their means, and any pair of numbers is in the order of the terminations.", "With a U, the d or f electrons at a face may have several states, and no other was sought.", "The slab is bare and stoichiometric. A learned potential (PET-OMat) chose its cut.", "The remaining notes are on the crystal's structure and ground state.", "In our tests on oxides, the gap in r²SCAN with a U missed measured ones by 0.5 eV on average, and was about as often too wide as too narrow.", "r²SCAN+U can choose the wrong magnetic order, or give one to a crystal that really has none."], "caution": "Some of these results are doubtful; see the notes after them.", "structure": {"cell": {"a": 5.745, "c": 14.334}, "sites": [["Zn", "6c", 0, 0, 0.3743], ["Fe", "3a", 0, 0, 0], ["Al", "9d", 0.5, 0, 0.5], ["O", "6c", 0, 0, 0.2364], ["O", "18h", 0.1516, 0.8484, 0.0927]], "relaxed_in": "r²SCAN+U (U = 2.5 eV on Fe)", "starting_structure": "a calculated one, made by putting other elements into a structure from the Materials Project or the Crystallography Open Database and relaxing it with the learned potential PET-OMat", "slab": {"atoms": 168, "thickness_A": 17.2, "surface_cell": {"a": 9.95, "b": 10.12, "gamma": 109.1}}}, "values": {"mean_surface_energy_J_per_m2": null, "ionisation_energy_eV": null, "electron_affinity_eV": null}, "ground_state": {"method": "r²SCAN+U", "program": "dft", "energy_above_hull_meV_per_atom": 10, "magnetic_order": "antiferromagnetic"}, "notes_on_the_results": {"notes": ["As cut, the slab has an electric field inside, from a polar cut or from charge that passes between its sides, and it wasn't relaxed. Another termination of this face needn't have one. Such a field tilts a slab's levels, and makes its energy depend on its thickness. So its figures are unreliable, and none is given as a value."], "on_the_method": {"known_error": "None applies, since it gives no value."}}, "run_times": {"this_property": ["The learned potential PET-OMat, first guess at the structure, which DFT may not use (28 atoms): 9 s on 4 vCPUs (Intel Xeon).", "The learned potential PET-OMat, screening and relaxations of candidate slabs, 8 runs: from 9 s (at most 96 atoms) to 9.1 min (at most 200 atoms, 8 faces) on 16 vCPUs, summing to 22 min.", "r²SCAN+U relaxation in a fixed cell, 5 runs (spin-polarised, cell with vacuum): from 53 s (84 atoms, 6 k-points, 5 steps) to 11 min (168 atoms, 9 k-points, 7 steps) on 16 vCPUs (AMD EPYC), summing to 29 min.", "r²SCAN+U relaxation in a fixed cell (224 atoms, 14 k-points, spin-polarised, cell with vacuum, 6 steps): 22 min on 32 vCPUs (AMD EPYC).", "r²SCAN+U single point, 21 runs (spin-polarised): from 9 s (28 atoms, 80 k-points) to 26 min (168 atoms, 40 k-points, cell with vacuum) on 16 vCPUs (AMD EPYC), summing to 1.9 h.", "r²SCAN+U single point (28 atoms, 54 k-points, spin-polarised): 29 s on 4 vCPUs (AMD EPYC).", "r²SCAN+U single point, 3 runs (224 atoms, 30 k-points, spin-polarised, cell with vacuum): 13 to 77 min each on 32 vCPUs, summing to 2.0 h.", "r²SCAN+U single point, 2 runs (28 atoms, spin-polarised): 30 s (48 k-points) and 5.2 min (140 k-points) on 4 vCPUs (AMD EPYC).", "r²SCAN+U single point (28 atoms, 810 k-points, spin-polarised): 12 s on one H100 GPU.", "r²SCAN+U single point (140 atoms, 30 k-points, spin-polarised, cell with vacuum): 19 min on 32 vCPUs (AMD EPYC).", "r²SCAN+U single point (140 atoms, 10 k-points, spin-polarised, cell with vacuum): 3.6 min on 16 vCPUs (AMD EPYC).", "r²SCAN+U single point with band energies, 3 runs (spin-polarised, cell with vacuum): from 3.5 min (140 atoms, 8 k-points, bands at 18 k-points) to 12 min (168 atoms, 9 k-points, bands at 14 k-points) on 16 vCPUs (AMD EPYC), summing to 25 min.", "r²SCAN+U single point with band energies (28 atoms, 32 k-points, bands at 1 k-point, spin-polarised): 18 s on 4 vCPUs (AMD EPYC).", "r²SCAN+U single point with band energies (224 atoms, 30 k-points, bands at 14 k-points, spin-polarised, cell with vacuum): 53 min on 32 vCPUs (Intel Xeon).", "HSE06 single point with band energies (28 atoms, 32 k-points, bands at 2 k-points, spin-polarised): 47 s on 16 vCPUs (AMD EPYC).", "HSE06 single point, 3 runs (spin-polarised, cell with vacuum): from 6.1 min (84 atoms, 6 k-points) to 13 min (112 atoms, 4 k-points) on 16 vCPUs (AMD EPYC), summing to 29 min.", "HSE06 single point (140 atoms, 8 k-points, spin-polarised, cell with vacuum): 35 min on 32 vCPUs (Intel Xeon).", "r²SCAN+U relaxation in a fixed cell, 2 runs (140 atoms, spin-polarised, cell with vacuum): 7.7 min (3 k-points, 7 steps) and 25 min (14 k-points, 6 steps) on 16 vCPUs (AMD EPYC).", "r²SCAN+U relaxation in a fixed cell (140 atoms, 3 k-points, spin-polarised, cell with vacuum, 8 steps): 8 s on one H100 GPU.", "Together these used 201 vCPU-hours and 20 s of an H100.", "These runs were for 8 cuts of its faces together."]}}